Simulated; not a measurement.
{"formula": "Li2SO4·H2O", "space_group": "P2_1", "property": "an insulator's band gap by Slater's half-occupation idea, a semilocal stand-in for GW", "method": {"name": "the DFT-1/2 method, starting from the crystal as relaxed in r²SCAN", "program": "VASP 6.6.1; Quantum ESPRESSO 7.5 for the free atoms' tabulated potentials", "run_in": "PBEsol-1/2", "in_general": "Ferreira, Marques and Teles's method (2008) adds to PBEsol the change in an atom's potential on losing half an electron, cut off to give the widest gap. It is self-consistent, without spin–orbit coupling. Against Tran and Blaha's measured gaps (2017), ours average 0.3 eV too wide for 32 semiconductors (at worst 1.0), and too narrow for five wide-gap oxides (0.5), seven wide-gap halides (1.0), and copper(I) oxide and halides (0.9). Quantum ESPRESSO's atomic code gives that change in the potential, and VASP the levels. Our own scripts trim the change, add it to the PAW data, choose the shells and radii, and find the band edges.", "caveats": ["Its base functional and its rule for d shells were kept here partly because the alternatives overshot measured gaps further, and this crystal may have been among those compared."]}, "values": {"band_gap_in_PBEsol-1/2_in_eV": 8.84, "excess_of_the_least_direct_gap_over_the_band_gap_in_PBEsol-1/2_in_eV": 0}, "structure": {"cell": {"a": 5.457, "b": 4.82, "c": 8.134, "beta": 107.05}, "sites": [["Li", "2a", 0.0593, 0, 0.3953], ["Li", "2a", 0.1959, 0.5099, 0.0068], ["H", "2a", 0.4719, 0.8927, 0.3149], ["H", "2a", 0.4931, 0.6348, 0.5485], ["S", "2a", 0.209, 0.0122, 0.7919], ["O", "2a", 0.0645, 0.124, 0.621], ["O", "2a", 0.1028, 0.1331, 0.9244], ["O", "2a", 0.1764, 0.7065, 0.79], ["O", "2a", 0.4138, 0.9645, 0.4088], ["O", "2a", 0.4811, 0.0869, 0.8287]], "relaxed_in": "r²SCAN", "starting_structure": "a measured one from the Crystallography Open Database"}, "notes_on_the_results": {"notes": ["Band gap in PBEsol-1/2, by VASP, on the structure that r²SCAN gave: 8.84 eV, direct, at Γ.", "In plain PBEsol, the valence top's projection on the atoms' orbitals is 100% O p. Half an electron was taken from O 2p.", "The radius was scanned on a coarser k-mesh, where plain PBEsol gives a gap of 5.78 eV. With O 2p's potential cut off at 1.24, 1.45 and 1.70 Å, the gap is 8.64, 8.82 and 8.42 eV, so 1.41 Å was taken, at the peak of a curve through those.", "With the correction, the projection is 100% O p at the valence top, and 44% O s, 23% S s and 21% O p at the conduction bottom. Only 40% of the bottom projects on the atoms' orbitals, so much of it lies outside their spheres, which those shares don't show.", "Band gap in r²SCAN itself, by our DFT code in the ground state: 6.48 eV, direct, at Γ."]}, "run_times": {"this_calculation": ["VASP, PBEsol-1/2 ground state and band-edge search, with the coarser runs that choose the correction (20 atoms, 48 k-points): 5.4 min on 16 vCPUs (AMD EPYC)."]}}